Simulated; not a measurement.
{"step": "the O vacancy + H₂ → 2 H on its cations", "site": "a vacancy of O", "place": "2.5 Å into the amorphous InGaZnO₄ from interface 2, amorphous InGaZnO₄ over amorphous Al₂O₃", "stack": "amorphous Al₂O₃ on amorphous InGaZnO₄", "series": ["the reactions of one O vacancy (at O76, a vacancy of O) in a stack of amorphous Al₂O₃ on amorphous InGaZnO₄, by the reagent", "the step the O vacancy + H₂ → 2 H on its cations, at the O vacancy of amorphous InGaZnO₄ in a stack of amorphous Al₂O₃ on amorphous InGaZnO₄, by its depth at interface 2, amorphous InGaZnO₄ over amorphous Al₂O₃", "the O vacancy + H₂ → 2 H on its cations, at the vacancy that O76 leaves in a stack of amorphous Al₂O₃ on amorphous InGa₃Zn₂O₈, and in stacks made from the same glass, by the channel's share of In among In and Ga"], "model": "The clean cell has 270 atoms and is 11.0 × 11.0 Å in the plane. It repeats 14 Å of amorphous InGaZnO₄ and 11 Å of amorphous Al₂O₃, with no vacuum. The periodic stack has 14 Å of amorphous InGaZnO₄ and 11 Å of amorphous Al₂O₃, with two abrupt interfaces and no hydrogen. Both glasses were melted and quenched together, with walls to keep their cations from mixing, on the learned potential NEP89, and then annealed on the learned potential PET-MAD, while a restraint kept the layers from polarising along the normal. This one was chosen from 8 that r²SCAN relaxed, by their energies, gaps, built-in fields and odd coordinations. r²SCAN aged it by keeping whichever of 630 local disturbances lowered it, and relaxed its atoms and its period at a fixed area. The disorder of so small a cell leaves a built-in field of about 0.4 V/nm in the amorphous InGaZnO₄, in r²SCAN. It is one model of many possible local structures.", "method": "Plane-wave PAW DFT in our DFT code, with waves that fade out about a cutoff of 510 eV and end at 561, the one k-point (¼, ¼, ¼) and 0.01 eV of Gaussian smearing. A model of springs sketched routes for this step, with its possible partners and the sides from which they meet. A learned potential followed those, and proposed 2 routes. The meta-GGA r²SCAN took a single point at each one's top, and relaxed the ends of each, with all atoms free in a fixed lattice. It ran a climbing-image nudged elastic band of five inner images on 2 of them, and the one with about the lowest top is given, with a preference for the named bonds and for low ends. The screened hybrid HSE06 then relaxed that route's ends and band again. The values in the double range-separated hybrid HISS are single points on HSE06's structures. The values in r²SCAN+rVV10 and the GGA RPBE are single points on r²SCAN's structures. The periodic images of each stage's fitted dipole are removed by this study's own model of layered dielectrics. Every functional's start, top and end were solved with a search for lower electronic states. This is one step at one site of one model, and another mechanism can be lower. The energies have no vibrations, tunnelling or temperature.", "known_errors": "Against 10 measured activation energies of H₂'s reaction with dangling bonds and of the H's loss, with zero-point terms, HSE06 was 0.35 eV off on average (16% of their size). That missed our marks, but beat predicting no change between like cases. The others' mean misses were: HISS 0.36 eV (17%), r²SCAN 0.39 eV (18%). At the Si and Ge of a channel, its barriers counted from H₂ in the gas were on average 0.33 eV too low (21%), and its energies to free an H atom 0.48 eV too high (18%). Some of the measured barriers count from H₂ dissolved in the oxide, which could move that first error by 0.1 eV (6%) either way. Those are all in Si, SiGe, SiC or SiO₂, and no other material's, passivant's or step's energy was checked. In 162 cases drawn at random, a wider search from another seed found a top over 0.1 eV lower in r²SCAN for 11, by up to 1.05 eV (65% of its barrier). In 124 cases, VASP's r²SCAN barrier on the same structures differed by 0.01 eV on average (0.9%). A site alone was relaxed once from the clean stack's structure, with no search for lower forms. ", "notes": ["In HSE06 the path passes a well of at least 0.52 eV, so it is more than one step, and only one of its tops was climbed.", "In r²SCAN the path passes a well of at least 0.49 eV, so it is more than one step, and only one of its tops was climbed.", "The two paths differ in whether In22–O65, Ga9–O92 and Zn46–O136 change, so some of the functionals' spread may come from that."], "conventions": "The reaction energy is the end's less the start's. Each is this route's own local minimum, with the reactants or the products side by side, and their lowest form can lie well under it. Atoms keep their numbers in the clean stack, but for added ones and the site's own H, which follow those, and z runs across the layers. Each near atom is given in one periodic image, so a bond may cross the cell's edge. An IAO charge is an atom's charge in our DFT code's intrinsic atomic orbitals.", "bonds_in_HSE06": {"broken": ["Ga20–In28", "In22–O65", "Zn46–O77", "Zn48–O67", "H271–H272"], "formed": ["Ga1–O265", "Ga9–O92", "Ga20–H271", "In28–H272", "Zn46–O136"]}, "barrier_eV": {"HSE06": 0.87, "HISS": 1.09}, "reverse_barrier_eV": {"HSE06": 0.88, "HISS": 1.29}, "reaction_energy_eV": {"HSE06": -0.02, "HISS": -0.2}, "agreement_of_the_functionals": {"spread_of_the_barrier": "0.29 eV, or 33% of HSE06's barrier", "all_give_the_reaction_energy_one_sign": false}, "paths": {"HSE06": {"distance_along_it_angstrom": [0.0, 1.12, 2.34, 4.79, 6.57, 8.22, 9.91], "uncorrected_energy_eV": [0.0, 0.02, 0.02, 0.65, 0.13, 0.87, -0.01], "lengths_angstrom": {"Ga1–O265": [3.03, 3.02, 3.02, 3.11, 2.74, 2.15, 2.11], "Ga9–O92": [2.47, 2.41, 2.33, 2.13, 2.08, 2.06, 2.12], "Ga20–In28": [2.85, 2.85, 2.86, 2.84, 3.17, 3.53, 3.76], "Ga20–H271": [3.36, 4.0, 3.23, 2.65, 2.47, 2.18, 1.54], "In22–O65": [2.33, 2.34, 2.35, 2.41, 2.5, 2.67, 2.64], "In26–H271": [4.61, 4.86, 4.42, 4.06, 4.65, 4.5, 3.64], "In28–H272": [2.91, 2.72, 2.87, 2.7, 3.01, 1.97, 1.75], "Zn46–O77": [2.23, 2.22, 2.27, 2.28, 2.15, 2.29, 2.7], "Zn46–O136": [2.45, 2.43, 2.39, 2.34, 2.35, 2.28, 2.11], "Zn48–O67": [2.2, 2.23, 2.36, 3.14, 3.06, 3.14, 2.98], "Zn48–H271": [2.79, 3.01, 2.65, 2.09, 2.47, 2.75, 2.6], "H271–H272": [0.76, 0.75, 0.76, 0.78, 1.36, 2.24, 2.02]}}}, "rates": {"about": "Estimates as (kT/h) exp(−barrier/kT), with any zero-point term above, and with no entropy or tunnelling. They are for atoms that already lie as at that end, so the supply of a reactant isn't in them. A barrier under 0.15 eV has none, nor has a path with no top between its ends, or an end that is held or that lies over a dip. The isotope ratio is from the harmonic partition functions of the modes above. An error of 0.1 eV is a factor of 18 at 125 °C, and of 6 at 400 °C.", "forward at 125 °C": {"log10_per_second": {"HSE06": 2.2, "HISS": -0.6}, "spread_in_decades": 3.7, "rate_over_that_with_D_for_every_moving_H": 1.9}, "forward at 400 °C": {"log10_per_second": {"HSE06": 6.8, "HISS": 5.2}, "spread_in_decades": 2.1, "rate_over_that_with_D_for_every_moving_H": 1.8}, "reverse at 125 °C": {"log10_per_second": {"HSE06": 1.6, "HISS": -3.5}, "spread_in_decades": 11.2, "rate_over_that_with_D_for_every_moving_H": 1.1}, "reverse at 400 °C": {"log10_per_second": {"HSE06": 6.5, "HISS": 3.4}, "spread_in_decades": 6.7, "rate_over_that_with_D_for_every_moving_H": 1.2}}, "electrons_in_HSE06": {"gap of amorphous InGaZnO₄, eV": 2.62, "start": {"iao_charges": {"H271": -0.02, "H272": 0.08, "Ga20": 0.66, "Zn48": 1.5, "In28": 0.87, "In26": 1.19}, "localised orbitals over the valence edge of amorphous InGaZnO₄": [{"eV": 0.68, "spin": "both", "filling": 1.0, "largest_shares": {"Ga20": 0.22, "In28": 0.18, "O77": 0.07, "O63": 0.07}}, {"eV": 4.52, "spin": "both", "filling": 0.0, "largest_shares": {"In28": 0.09, "Ga20": 0.08, "O114": 0.02, "O94": 0.02}}]}, "top": {"iao_charges": {"H271": 0.3, "H272": -0.08, "Ga20": 0.51, "Zn48": 1.48, "In28": 0.78, "In26": 1.19}, "localised orbitals over the valence edge of amorphous InGaZnO₄": [{"eV": 2.66, "spin": "both", "filling": 1.0, "largest_shares": {"In28": 0.18, "Ga20": 0.15, "H272": 0.12, "H271": 0.1}}]}, "end": {"iao_charges": {"H271": -0.16, "H272": -0.2, "Ga20": 0.78, "Zn48": 1.49, "In28": 1.09, "In26": 1.2}, "localised orbitals over the valence edge of amorphous InGaZnO₄": [{"eV": 0.22, "spin": "both", "filling": 1.0, "largest_shares": {"H271": 0.16, "O67": 0.15, "H272": 0.12, "O130": 0.04}}]}}, "ends_in_HSE06": {"start": [{"atom": "H271", "bonds_angstrom": {"H272": 0.758}}, {"atom": "H272", "bonds_angstrom": {"H271": 0.758}}, {"atom": "Ga20", "bonds_angstrom": {"O265": 1.829, "O87": 1.906, "O63": 1.969, "In28": 2.846}, "bond_angles_degrees": [78.1, 96.0, 97.4, 109.7, 112.5, 149.8]}, {"atom": "Zn48", "bonds_angstrom": {"O93": 1.962, "O247": 1.989, "O121": 2.021, "O67": 2.203}, "bond_angles_degrees": [84.6, 86.0, 106.3, 111.5, 120.7, 148.6]}, {"atom": "In28", "bonds_angstrom": {"O114": 2.077, "O214": 2.265, "O94": 2.301, "O77": 2.355, "Ga20": 2.846}}, {"atom": "In26", "bonds_angstrom": {"O80": 2.088, "O69": 2.107, "O93": 2.125, "O198": 2.161, "O214": 2.323}}], "end": [{"atom": "H271", "bonds_angstrom": {"Ga20": 1.535}}, {"atom": "H272", "bonds_angstrom": {"In28": 1.747}}, {"atom": "Ga20", "bonds_angstrom": {"H271": 1.535, "O87": 1.849, "O265": 1.865, "O63": 1.937}, "bond_angles_degrees": [103.3, 103.9, 108.1, 109.2, 113.2, 118.2]}, {"atom": "Zn48", "bonds_angstrom": {"O93": 1.918, "O247": 1.923, "O121": 1.98}, "bond_angles_degrees": [109.1, 119.8, 124.6]}, {"atom": "In28", "bonds_angstrom": {"H272": 1.747, "O114": 2.032, "O94": 2.165, "O77": 2.217, "O214": 2.342}}, {"atom": "In26", "bonds_angstrom": {"O80": 2.095, "O69": 2.112, "O93": 2.118, "O198": 2.178, "O214": 2.254}}]}, "near_atoms_in_HSE06_angstrom": {"start": {"H272": [-2.67, 0.02, -0.53], "Ga20": [1.01, 0.09, 1.0], "In28": [-0.07, 0.93, -1.49], "H271": [-2.18, 0.3, -0.02], "O63": [1.85, 1.85, 0.77], "O87": [2.32, -1.28, 0.81], "In26": [1.61, -1.84, -1.54], "O77": [-0.87, 2.78, -0.27], "O93": [-0.45, -2.36, -1.42], "Zn48": [-1.22, -2.28, 0.38], "O67": [-1.69, -1.1, 2.18], "O80": [2.92, -0.21, -1.6], "Zn49": [2.9, 1.73, -0.89], "O214": [0.82, -0.34, -3.14], "O114": [-1.82, 1.47, -2.47], "O265": [0.98, 0.13, 2.83], "O203": [-0.85, 2.14, 2.75], "O94": [1.73, 1.94, -2.49], "O247": [-0.24, -3.47, 1.64], "In34": [-3.62, -0.61, 1.63], "O121": [-3.22, -2.45, 0.14], "In22": [-2.26, 2.99, 1.43], "O231": [-3.62, 1.46, 1.84], "O198": [2.47, -3.55, -0.55], "In21": [-0.93, 0.28, 3.77], "Al148": [2.53, 0.47, -3.35], "Al181": [-2.91, 0.29, -3.15], "O135": [-3.8, -0.72, -2.04], "Zn52": [2.98, 2.21, 2.34], "Zn46": [-2.33, 3.27, -1.88], "In33": [-1.34, -2.96, 3.29], "Zn54": [1.68, -1.34, 3.91], "Ga9": [-1.12, -3.92, -2.36], "O128": [-0.46, -5.05, -1.09], "O69": [2.53, -2.86, -3.14], "O65": [-3.73, 3.33, -0.35], "O256": [-5.29, -0.25, 0.37], "Zn45": [-0.72, -5.13, 0.83], "Ga1": [2.24, 1.41, 5.26], "O92": [-2.03, 4.91, -3.12], "O136": [-4.37, 3.8, -3.12]}, "top, those over 0.1 Å from the start": {"H272": [0.0, 0.0, 0.0], "Ga20": [1.03, 0.0, 1.48], "In28": [-0.15, 0.97, -1.7], "H271": [-0.96, -0.8, 1.86], "O63": [1.79, 1.76, 0.83], "O87": [2.44, -1.18, 1.05], "In26": [1.51, -1.86, -1.76], "O77": [-1.0, 2.86, -0.18], "O93": [-0.51, -2.43, -1.75], "Zn48": [-1.16, -2.82, 0.01], "O67": [-1.71, -0.98, 2.49], "O80": [2.86, -0.29, -1.63], "Zn49": [2.8, 1.57, -0.86], "O214": [0.88, -0.36, -3.31], "O114": [-1.94, 1.57, -2.58], "O265": [1.28, 0.33, 3.36], "O203": [-0.78, 2.09, 2.92], "O94": [1.81, 1.95, -2.56], "In22": [-2.19, 2.94, 1.57], "O231": [-3.54, 1.41, 1.67], "O198": [2.34, -3.45, -0.55], "In21": [-0.76, 0.37, 4.19], "Zn46": [-2.54, 3.23, -1.83], "Zn54": [1.79, -1.44, 4.09], "Ga9": [-1.22, -4.13, -2.53], "O128": [-0.58, -4.88, -0.93], "O69": [2.56, -2.92, -3.22], "O65": [-3.93, 3.36, -0.4], "Zn45": [-0.75, -5.3, 0.98], "Ga1": [2.26, 1.25, 5.05], "O92": [-1.99, 5.06, -3.14]}, "end, those over 0.1 Å from the start": {"H272": [0.24, -0.19, -0.76], "Ga20": [1.18, 0.07, 1.57], "In28": [-0.12, 1.18, -1.78], "H271": [-0.24, -0.36, 1.19], "O63": [1.85, 1.74, 0.86], "O87": [2.48, -1.15, 1.09], "In26": [1.44, -1.8, -1.7], "O77": [-0.77, 2.63, -0.23], "O93": [-0.55, -2.51, -1.64], "Zn48": [-1.19, -2.56, 0.17], "O67": [-1.81, -1.06, 2.67], "Zn49": [2.88, 1.56, -0.83], "O214": [0.85, -0.32, -3.29], "O114": [-1.95, 1.57, -2.58], "O265": [1.27, 0.31, 3.42], "O203": [-0.75, 2.07, 2.87], "In22": [-2.11, 2.91, 1.49], "O231": [-3.49, 1.43, 1.66], "O198": [2.34, -3.4, -0.53], "In21": [-0.86, 0.28, 4.05], "Zn52": [3.12, 2.29, 2.34], "Zn46": [-2.66, 3.27, -2.04], "Zn54": [1.79, -1.48, 4.16], "Ga9": [-1.21, -4.16, -2.44], "O65": [-3.85, 3.33, -0.46], "Zn45": [-0.69, -5.22, 0.89], "Ga1": [2.21, 1.24, 5.06], "O92": [-2.02, 5.02, -3.16]}}, "run_times": ["r²SCAN relaxation in our DFT code (270 atoms): 71 s on 16 vCPUs (AMD EPYC).", "r²SCAN single point with a search for lower states in our DFT code, 5 runs (269 to 271 atoms): 135 to 487 s each on 16 vCPUs (AMD EPYC, Intel Xeon).", "sketches of the reaction's routes from a model of springs: 3 s on 2 vCPUs (AMD EPYC).", "searches for saddles and their ends with a learned potential, and not DFT (271 atoms): 64 s on one shared H100.", "r²SCAN single point in our DFT code, 2 runs (271 atoms): 47 to 62 s each on 16 vCPUs (AMD EPYC).", "r²SCAN relaxation of a reaction's end in our DFT code, 5 runs (269 to 271 atoms): 113 to 274 s each on 16 vCPUs (AMD EPYC, Intel Xeon).", "r²SCAN elastic band in our DFT code, 2 runs (271 atoms): 993 to 2,730 s each on 16 vCPUs (AMD EPYC, Intel Xeon).", "HSE06 relaxation in our DFT code (270 atoms): 19 s on one H200.", "HSE06 single point with a search for lower states in our DFT code, 5 runs (269 to 271 atoms): 34 to 37 s each on one H200.", "HSE06 relaxation of a reaction's end in our DFT code, 3 runs (269 to 271 atoms): 17 to 21 s each on one H200.", "HSE06 elastic band in our DFT code (271 atoms): 140 s on one H200.", "HISS single point with a search for lower states in our DFT code, 4 runs (269 to 271 atoms): 50 to 51 s each on one H200.", "HISS single point with a search for lower states in our DFT code (270 atoms): 63 s on one H100.", "RPBE single point with a search for lower states in our DFT code, 5 runs (269 to 271 atoms): 80 to 354 s each on 16 vCPUs (AMD EPYC, Intel Xeon).", "r²SCAN+rVV10 single point with a search for lower states in our DFT code, 5 runs (269 to 271 atoms): 106 to 1,120 s each on 16 vCPUs (AMD EPYC, Intel Xeon).", "r²SCAN displacements of hydrogen in our DFT code, 3 runs (271 atoms): 258 to 489 s each on 16 vCPUs (AMD EPYC, Intel Xeon)."]}